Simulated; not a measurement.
{"material": "amorphous Ga₀.₈Nb₀.₂O₁.₇ on 4H-SiC", "family": "amorphous insulators on GaN and silicon carbide", "design": {"channel": "4H-SiC", "host": "Ga", "guest": "Nb", "share": 0.2, "nitrogen": 0}, "what": "one cell of amorphous Ga₀.₈Nb₀.₂O₁.₇", "formula": "Ga35Nb9O75", "method": "Quenched from the melt with the learned potential PET-MAD, which also gave the vibrations, and relaxed with its cell in r²SCAN (our DFT code). The gap with vibrations is from one snapshot, so its difference from the gap at rest is noisy. A gap is at Γ. It passes over one filled level for every 20 anions, and up to as many empty ones that are spread over fewer than ten atoms. The optical permittivity is from r²SCAN in VASP.", "check_against_measurements": {"summary": "Barriers for holes were compared with 18 photoemission values from three groups, mostly of simple oxides on GaN. A change of insulator within one group's values was 0.63 eV off, against 1.03 eV for predicting no change, but among the metal oxides alone it was hardly better than predicting no change. Barriers for electrons failed the same check (1.6 eV off, no better than no change), and oxynitrides, the interface's own dipole and the other properties are unchecked.", "properties": {"barrier for holes": {"bar": "missed, with an error in a change of 0.63 eV, where 0.5 was allowed and predicting no change gives 1.03", "least_change_taken_as_resolved": "0.65 eV"}}, "failed": {"barrier for electrons": "an error in a change of 1.63 eV, against a bar of 0.50 and 1.60 for predicting no change"}}, "known_limit": "Against 12 measured cases on GaN and SiC, ten of this method's conduction edges were within about 0.8 eV, as often high as low. MgO's was about 3 eV too low, and that of an oxide of Al and Ti 1.5 eV too high. So a change in the barrier for electrons between insulators was no better than predicting none.", "caveats": ["By our own rule, a cell is partly crystallised if its cations' strongest Bragg peak is over half a perfect crystal's. Glassy ones have 0.15 to 0.4 of it, and some lie between.", "The hybrid's gaps of these glasses can miss those of real films by about 2 eV either way. Silica's is 9.9 eV against a measured 8.9 (Afanas'ev and Stesmans, 2000), and MgO's barriers on GaN are 2.3 eV for holes and 0.1 for electrons, against a measured 1.2 and 2.8 (Supardan and colleagues, 2019)."], "quench_ps": 14.7, "partly_crystallised": false, "density_g_cm3": 4.321, "optical_permittivity_zz": 3.271, "gap_ev": {"r2scan": 3.307, "hse06": 4.436, "dielectric_dependent_pbe0": 5.731, "dielectric_dependent_pbe0_with_vibrations": 5.423}, "cations": {"Ga": {"anions_around": 4.229, "median_bond_angstrom": 1.864}, "Nb": {"anions_around": 5.444, "median_bond_angstrom": 1.978}}, "largest_force_left_ev_angstrom": 0.043, "structure_from_learned_potential": {"lattice_angstrom": [[12.002, 0.0, 0.0], [0.0, 12.002, 0.0], [0.0, 0.0, 12.002]], "sites_fractional": [["Ga", 0.9597, 0.879, 0.9315], ["O", 0.9978, 0.1333, 0.7963], ["Ga", 0.464, 0.5658, 0.1647], ["O", 0.0769, 0.7162, 0.4223], ["O", 0.7393, 0.3879, 0.4917], ["O", 0.3557, 0.0396, 0.3988], ["O", 0.1933, 0.1574, 0.5933], ["Ga", 0.7549, 0.7349, 0.5486], ["O", 0.1905, 0.5706, 0.6016], ["Ga", 0.8129, 0.5187, 0.498], ["O", 0.9236, 0.5729, 0.7989], ["O", 0.782, 0.7802, 0.7037], ["O", 0.0112, 0.9915, 0.0166], ["O", 0.4245, 0.943, 0.5889], ["Nb", 0.2742, 0.0795, 0.2756], ["O", 0.6402, 0.7983, 0.07], ["O", 0.5981, 0.8912, 0.7684], ["O", 0.3248, 0.6227, 0.1557], ["O", 0.94, 0.493, 0.0346], ["O", 0.6378, 0.973, 0.5664], ["O", 0.5209, 0.3809, 0.3866], ["O", 0.4023, 0.5262, 0.7268], ["O", 0.9639, 0.4912, 0.5126], ["O", 0.1349, 0.1056, 0.3381], ["O", 0.8306, 0.1639, 0.95], ["Ga", 0.2841, 0.9509, 0.9984], ["Nb", 0.1155, 0.1596, 0.8924], ["O", 0.5941, 0.5599, 0.0749], ["Ga", 0.4009, 0.7755, 0.8339], ["Ga", 0.8488, 0.1727, 0.7855], ["Nb", 0.239, 0.2867, 0.6631], ["O", 0.8297, 0.6163, 0.181], ["Ga", 0.5227, 0.9981, 0.8495], ["O", 0.8772, 0.297, 0.6697], ["O", 0.4659, 0.669, 0.9233], ["O", 0.9493, 0.356, 0.22], ["Ga", 0.5109, 0.0712, 0.5947], ["Ga", 0.0926, 0.0986, 0.4893], ["O", 0.4313, 0.8141, 0.3843], ["O", 0.8442, 0.8698, 0.1575], ["O", 0.2722, 0.7223, 0.7712], ["Ga", 0.0609, 0.6119, 0.5409], ["Ga", 0.7271, 0.2998, 0.6234], ["O", 0.4688, 0.7284, 0.7004], ["Ga", 0.9845, 0.5943, 0.9314], ["O", 0.5152, 0.1125, 0.7493], ["O", 0.0556, 0.2161, 0.0233], ["O", 0.1142, 0.3693, 0.6389], ["Ga", 0.505, 0.6868, 0.4202], ["O", 0.9311, 0.7316, 0.9882], ["Ga", 0.9416, 0.2338, 0.3137], ["O", 0.4198, 0.5939, 0.5021], ["O", 0.5486, 0.4286, 0.8789], ["O", 0.9909, 0.8825, 0.3368], ["Ga", 0.7954, 0.6367, 0.7626], ["Ga", 0.7083, 0.6092, 0.2788], ["Ga", 0.6855, 0.1555, 0.0001], ["Ga", 0.1558, 0.7532, 0.8588], ["Ga", 0.8881, 0.9687, 0.2661], ["Ga", 0.7051, 0.1232, 0.2682], ["O", 0.7887, 0.2388, 0.3244], ["O", 0.9369, 0.1092, 0.215], ["Ga", 0.1156, 0.7953, 0.2955], ["Ga", 0.4606, 0.3018, 0.2619], ["Ga", 0.919, 0.7347, 0.1383], ["O", 0.7577, 0.5909, 0.6199], ["O", 0.9531, 0.0266, 0.5183], ["O", 0.7787, 0.6426, 0.4121], ["O", 0.7425, 0.1703, 0.5348], ["O", 0.2207, 0.0469, 0.9018], ["O", 0.2315, 0.8069, 0.9927], ["O", 0.5766, 0.3516, 0.6504], ["O", 0.0791, 0.7182, 0.1701], ["O", 0.1357, 0.6213, 0.9478], ["O", 0.7287, 0.0666, 0.1273], ["O", 0.9973, 0.7368, 0.6078], ["O", 0.7367, 0.3625, 0.0669], ["O", 0.6221, 0.0207, 0.959], ["O", 0.7038, 0.2386, 0.7724], ["Ga", 0.6113, 0.6838, 0.9836], ["O", 0.4743, 0.4071, 0.1486], ["Nb", 0.785, 0.0274, 0.5346], ["Nb", 0.537, 0.2823, 0.7976], ["Nb", 0.3195, 0.886, 0.4581], ["O", 0.8087, 0.9097, 0.9166], ["O", 0.3924, 0.2865, 0.7605], ["Nb", 0.3321, 0.626, 0.6278], ["Nb", 0.0053, 0.8538, 0.5066], ["O", 0.5689, 0.2478, 0.9666], ["O", 0.2325, 0.8852, 0.3159], ["O", 0.8382, 0.8584, 0.5065], ["O", 0.007, 0.2416, 0.4527], ["O", 0.6653, 0.6245, 0.848], ["O", 0.7679, 0.0128, 0.3575], ["O", 0.0453, 0.8404, 0.8158], ["O", 0.5937, 0.2254, 0.2557], ["O", 0.6062, 0.7551, 0.5165], ["Ga", 0.7513, 0.9096, 0.7757], ["Ga", 0.7212, 0.9217, 0.0481], ["O", 0.288, 0.7696, 0.5516], ["O", 0.406, 0.9141, 0.9011], ["Nb", 0.8474, 0.4415, 0.1438], ["O", 0.3347, 0.2223, 0.2559], ["Ga", 0.5421, 0.8435, 0.6269], ["O", 0.5084, 0.184, 0.5029], ["Ga", 0.5865, 0.4008, 0.0321], ["Ga", 0.2083, 0.6764, 0.0774], ["Ga", 0.9835, 0.3421, 0.5697], ["Ga", 0.9401, 0.1188, 0.0571], ["O", 0.5555, 0.6288, 0.2859], ["O", 0.8076, 0.0347, 0.7044], ["O", 0.298, 0.014, 0.134], ["O", 0.3336, 0.3561, 0.5601], ["Ga", 0.6734, 0.34, 0.355], ["O", 0.1409, 0.9386, 0.5153], ["O", 0.193, 0.272, 0.8226], ["Ga", 0.5191, 0.5673, 0.8122], ["Ga", 0.4775, 0.3293, 0.527], ["O", 0.7321, 0.4573, 0.2719]]}, "structure_after_r2scan": {"lattice_angstrom": [[11.928, -0.018, -0.219], [-0.018, 12.14, -0.159], [-0.219, -0.159, 11.886]], "sites_fractional": [["Ga", 0.9587, 0.8722, 0.9393], ["O", 0.0029, 0.1368, 0.7992], ["Ga", 0.4634, 0.5629, 0.1618], ["O", 0.0671, 0.7188, 0.418], ["O", 0.7397, 0.3879, 0.495], ["O", 0.3605, 0.0384, 0.3944], ["O", 0.1941, 0.1594, 0.5996], ["Ga", 0.7547, 0.7366, 0.5517], ["O", 0.1929, 0.5694, 0.5819], ["Ga", 0.8096, 0.52, 0.5009], ["O", 0.9187, 0.5678, 0.7971], ["O", 0.7841, 0.7803, 0.7088], ["O", 0.0125, 0.9767, 0.0373], ["O", 0.42, 0.9477, 0.5885], ["Nb", 0.273, 0.0817, 0.2751], ["O", 0.6337, 0.8004, 0.0675], ["O", 0.5989, 0.8939, 0.7642], ["O", 0.3246, 0.6197, 0.1531], ["O", 0.9406, 0.4922, 0.0386], ["O", 0.6342, 0.9768, 0.5615], ["O", 0.5214, 0.3809, 0.387], ["O", 0.4079, 0.5277, 0.7129], ["O", 0.9616, 0.4924, 0.5156], ["O", 0.1363, 0.1067, 0.3426], ["O", 0.8372, 0.1593, 0.955], ["Ga", 0.2849, 0.9465, 0.9971], ["Nb", 0.1283, 0.163, 0.8911], ["O", 0.5934, 0.5586, 0.0749], ["Ga", 0.3976, 0.7706, 0.8293], ["Ga", 0.8532, 0.1723, 0.7894], ["Nb", 0.2442, 0.2911, 0.6636], ["O", 0.8291, 0.616, 0.1839], ["Ga", 0.5185, 0.9957, 0.846], ["O", 0.882, 0.2996, 0.675], ["O", 0.4641, 0.6642, 0.9171], ["O", 0.9536, 0.36, 0.2283], ["Ga", 0.5088, 0.0732, 0.5896], ["Ga", 0.0913, 0.0999, 0.4924], ["O", 0.4265, 0.8163, 0.3813], ["O", 0.8385, 0.8672, 0.1588], ["O", 0.2656, 0.7151, 0.7663], ["Ga", 0.0581, 0.6157, 0.5345], ["Ga", 0.7315, 0.3009, 0.6251], ["O", 0.4597, 0.7373, 0.6911], ["Ga", 0.9796, 0.5901, 0.9336], ["O", 0.5149, 0.1119, 0.7498], ["O", 0.0713, 0.2055, 0.0286], ["O", 0.1186, 0.3758, 0.6488], ["Ga", 0.5018, 0.6916, 0.4147], ["O", 0.9195, 0.7259, 0.9861], ["Ga", 0.9434, 0.237, 0.316], ["O", 0.4178, 0.5966, 0.4898], ["O", 0.5492, 0.4234, 0.882], ["O", 0.9866, 0.8856, 0.338], ["Ga", 0.7915, 0.6379, 0.7649], ["Ga", 0.7085, 0.6095, 0.2798], ["Ga", 0.6912, 0.1514, 0.0022], ["Ga", 0.1523, 0.7465, 0.856], ["Ga", 0.8871, 0.9737, 0.2624], ["Ga", 0.7027, 0.1252, 0.2704], ["O", 0.7897, 0.2415, 0.3239], ["O", 0.9389, 0.1118, 0.217], ["Ga", 0.1085, 0.7974, 0.2953], ["Ga", 0.4581, 0.3021, 0.2594], ["Ga", 0.9127, 0.7339, 0.138], ["O", 0.7504, 0.5934, 0.6196], ["O", 0.9537, 0.0276, 0.5234], ["O", 0.7814, 0.6446, 0.4159], ["O", 0.7443, 0.1708, 0.5365], ["O", 0.2211, 0.042, 0.8994], ["O", 0.2338, 0.8033, 0.9924], ["O", 0.5813, 0.3513, 0.6528], ["O", 0.0754, 0.7187, 0.1664], ["O", 0.1315, 0.6201, 0.9469], ["O", 0.728, 0.0641, 0.1309], ["O", 0.0018, 0.7405, 0.6071], ["O", 0.7399, 0.3632, 0.0701], ["O", 0.6214, 0.0202, 0.9574], ["O", 0.709, 0.2375, 0.774], ["Ga", 0.6094, 0.6808, 0.9848], ["O", 0.4749, 0.4057, 0.147], ["Nb", 0.7837, 0.0286, 0.5345], ["Nb", 0.5441, 0.2772, 0.7968], ["Nb", 0.3148, 0.888, 0.4559], ["O", 0.8088, 0.9117, 0.9209], ["O", 0.3983, 0.2899, 0.7544], ["Nb", 0.3334, 0.628, 0.6161], ["Nb", 0.0033, 0.8572, 0.5076], ["O", 0.575, 0.2449, 0.9665], ["O", 0.227, 0.8869, 0.3115], ["O", 0.836, 0.8611, 0.5117], ["O", 0.0073, 0.2428, 0.4594], ["O", 0.6642, 0.6206, 0.8494], ["O", 0.7696, 0.0164, 0.3576], ["O", 0.0418, 0.8374, 0.8219], ["O", 0.5916, 0.2264, 0.2519], ["O", 0.6052, 0.7586, 0.5151], ["Ga", 0.753, 0.9122, 0.7767], ["Ga", 0.7175, 0.9207, 0.0485], ["O", 0.2844, 0.7697, 0.5421], ["O", 0.4047, 0.91, 0.897], ["Nb", 0.8513, 0.4438, 0.1493], ["O", 0.3313, 0.2236, 0.2567], ["Ga", 0.5385, 0.8476, 0.6223], ["O", 0.5092, 0.1862, 0.5021], ["Ga", 0.5885, 0.3975, 0.0354], ["Ga", 0.2065, 0.6782, 0.078], ["Ga", 0.9857, 0.3472, 0.5761], ["Ga", 0.9533, 0.1124, 0.0585], ["O", 0.5555, 0.6298, 0.2839], ["O", 0.8092, 0.0344, 0.7072], ["O", 0.301, 0.0144, 0.1334], ["O", 0.3317, 0.352, 0.5528], ["Ga", 0.6746, 0.3423, 0.3536], ["O", 0.1415, 0.9409, 0.5157], ["O", 0.2072, 0.2734, 0.828], ["Ga", 0.5192, 0.5563, 0.8138], ["Ga", 0.4781, 0.3306, 0.5264], ["O", 0.7342, 0.4594, 0.2758]]}, "run_times": ["r²SCAN and HSE06 on the channel's crystal in our DFT code (8 atoms): 8 s on 16 vCPUs (Intel Xeon).", "melt, quench and vibrations of the glass with PET-MAD, 6 runs (119 atoms): 2,538 to 2,994 s each on 4 vCPUs (AMD EPYC).", "r²SCAN relaxation of the glass in our DFT code, 6 runs (119 atoms): 226 to 784 s each on 16 vCPUs (AMD EPYC).", "levels of the glass in our DFT code, once with HSE06 and twice with dielectric-dependent PBE0, 6 runs (119 atoms): 378 to 863 s each on 16 vCPUs (AMD EPYC, Intel Xeon).", "melt and quench of the insulator on the channel with PET-MAD, 10 runs (288 atoms): 868 to 2,903 s each on 16 vCPUs (AMD EPYC, Intel Xeon).", "r²SCAN relaxation of the stack in our DFT code, 10 runs (384 atoms): 240 to 805 s each on 16 vCPUs (AMD EPYC, Intel Xeon)."]}